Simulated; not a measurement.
{"formula": "InTe", "space_group": "Fm-3m", "property": "the optical frequencies, with the atoms that move in each", "method": {"name": "lattice dynamics at Γ, starting from the crystal as relaxed in B3LYP", "program": "our DFT code", "run_in": "B3LYP", "as_run": ["Our DFT code calculated the vibrations at Γ from displacements in B3LYP, for the relaxed crystal. No second code here has checked a metal's vibrations in a hybrid."], "in_general": "The harmonic frequencies at the zone centre of the primitive cell are calculated in the ground state's own method and magnetic order, for a metal or an insulator. They leave out the longitudinal shift, anharmonicity and the rest of the zone, so they can't show that a crystal is stable. Against 15 or more crystals' measurements, r²SCAN's and HSE06's highest frequency was typically 2 or 3% off, more if soft. Our DFT code gives the force constants, or VASP the forces on displaced atoms, from which our own scripts take them. The scripts impose the crystal's symmetry and the acoustic sum rule, and find the modes."}, "notes": ["Our DFT code calculated the vibrations at Γ from displacements in B3LYP, for the relaxed crystal. No second code here has checked a metal's vibrations in a hybrid."], "structure": {"cell": {"a": 6.39}, "sites": [["In", "4a", 0, 0, 0], ["Te", "4b", 0.5, 0.5, 0.5]], "relaxed_in": "B3LYP", "starting_structure": "a measured one from the Crystallography Open Database"}, "values": {"lowest_optical_vibration_at_Γ_in_cm⁻¹": 56, "highest_vibration_at_Γ_without_the_longitudinal_shift_in_cm⁻¹": 56}, "notes_on_the_results": {"notes": ["Optical vibrations at Γ in cm⁻¹: 56 (×3). Its kinetic energy is 53% In and 47% Te.", "Each element's frequency in cm⁻¹, if one of its atoms moved in every primitive cell, all in step, with the other atoms held, as a root mean square over sites and directions: In 41 and Te 39. The root mean square of all the frequencies at Γ, with the three acoustic ones as zero, is 40 cm⁻¹."]}, "run_times": {"this_calculation": ["Our DFT code, B3LYP finite-difference Γ-point phonons with their ground state (2 atoms, 15×15×15 k-mesh): 1.8 min on 32 vCPUs (AMD EPYC).", "Our DFT code, r²SCAN single point with band energies (2 atoms, 9×9×9 k-mesh, bands at 132 k-points): 5 s on 4 vCPUs (AMD EPYC).", "Together these used 58 vCPU-minutes."]}}